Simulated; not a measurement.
{"formula": "KCa2AcTe4", "space_group": "P2/m", "property": "effective masses", "method": {"name": "r²SCAN+rVV10 without spin–orbit coupling or phonons, as the bare bands' conductivity masses, averaged over each edge's carriers at 300 K", "program": "The DFT code and BoltzTraP2 26.3.1", "known_error": "In our tests against HSE06 with spin–orbit coupling, r²SCAN's mean masses were 8% off for the electrons of 12 semiconductors and 13% off for the holes of nine, which were mostly too light."}, "notes": ["A carrier's mass is the harmonic mean over directions.", "The distance to the next band is the least at one k-point, among the states within 0.1 eV of the edge.", "Spin–orbit coupling on its heavy atoms can change the masses markedly.", "The remaining notes are on the crystal's structure and ground state.", "The gap in r²SCAN+rVV10 is typically 20 to 30% too narrow, by our tests.", "With spin–orbit coupling a gap in r²SCAN+rVV10 is usually too narrow, so it needn't be nearer the real one than the gap without."], "structure": {"cell": {"a": 8.031, "b": 4.656, "c": 8.028, "beta": 108.69}, "sites": [["K", "1a", 0, 0, 0], ["Ca", "1e", 0.5, 0.5, 0], ["Ca", "1g", 0.5, 0, 0.5], ["Ac", "1f", 0, 0.5, 0.5], ["Te", "2m", 0.2642, 0, 0.7501], ["Te", "2n", 0.271, 0.5, 0.2645]], "relaxed_in": "r²SCAN+rVV10", "starting_structure": "a calculated one from the Alexandria database"}, "values": {"electron_mass_mₑ": 0.43, "electron_masses_by_direction_mₑ": {"along [101]": 0.29, "along b": 0.31, "along [10−1]": 3.9}, "electron_density_of_states_mass_mₑ": 0.67, "effective_density_of_conduction_states_at_300_K_per_cm3": 1.4e+19, "conduction_bottom_at": "Γ", "distance_to_the_next_conduction_band_eV": 1.68, "hole_mass_mₑ": 0.72, "hole_masses_by_direction_mₑ": {"at 2° from [101]": 0.45, "along b": 1.0, "at 2° from [10−1]": 1.1}, "hole_density_of_states_mass_mₑ": 0.75, "effective_density_of_valence_states_at_300_K_per_cm3": 1.6e+19, "valence_top_at": "Γ", "distance_to_the_next_valence_band_eV": 0.01}, "ground_state": {"method": "r²SCAN+rVV10", "program": "dft", "energy_above_hull_meV_per_atom": 44, "magnetic_order": "none"}, "run_times": {"this_property": ["r²SCAN+rVV10 single point with band energies, 6 runs (8 atoms, 32 k-points): from 11 s (bands at 63 k-points) to 40 s (bands at 320 k-points) on 16 vCPUs, summing to 2.4 min.", "BoltzTraP2, band interpolation and Boltzmann transport (8 atoms, 5 bands, 635 irreducible k-points): 23 s on 4 vCPUs (Intel Xeon).", "Together these used 40 vCPU-minutes."]}}